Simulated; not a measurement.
{"formula": "CaIn2F8", "space_group": "C2/m", "property": "point defect", "of": {"defect": "Mg on In's site"}, "method": {"name": "r²SCAN supercell at one k-point, searched from several starting structures in PBEsol, corrected for its size, and set against HSE06's band edges", "program": "VASP 6.6.1, with our DFT code for the band edges and the permittivity, and pydefect 0.10.1 for the correction", "known_error": "Twenty-four acceptors' levels were 0.26 eV from measured ones on average, and mostly too deep; formation energies were 0.5 eV off for Schottky and Frenkel pairs, nearly all in halides, and a like calculation of neutral oxygen vacancies was 0.8 eV off."}, "notes": ["Charges from +1 to −1 were calculated, in a supercell of 88 atoms whose images lie 11.5 Å apart. There, at one mean-value k-point, away from Γ, VASP relaxed ten defect structures with PBEsol, and then, with r²SCAN, the best at each charge that the defect held. A relaxation stops, often at its first step in the second functional, once it is predicted to gain under 4 meV more in the first or 8 meV in the second, and that gain is counted. One that runs out of steps may have up to 50 meV left. The size correction (after Kumagai and Oba) uses a static permittivity of 5.0 to 10.6 by axis.", "Only the nearest neighbours are listed, so longer bonds may be left out.", "The remaining notes are on the crystal's structure and ground state.", "The gap of a halide in r²SCAN is typically 25 to 35% too narrow, by our tests."], "caution": "Some of these results are doubtful; see the notes after them.", "values": {"stable_charges": null, "transition_levels": null, "formation_energy_with_fermi_level_at_valence_band_top_eV": null, "formation_energy_with_fermi_level_in_mid_gap_eV": null}, "structure": {"cell": {"a": 8.886, "b": 6.689, "c": 5.512, "beta": 103.21}, "sites": [["Ca", "2a", 0, 0, 0], ["In", "4i", 0.3192, 0, 0.5561], ["F", "4i", 0.1883, 0, 0.811], ["F", "4i", 0.438, 0, 0.2683], ["F", "8j", 0.1433, 0.1921, 0.3206]], "relaxed_in": "r²SCAN", "starting_structure": "a calculated one from the Alexandria database"}, "ground_state": {"method": "r²SCAN", "program": "our DFT code", "energy_above_hull_meV_per_atom": 33, "magnetic_order": "none"}, "notes_on_the_results": {"notes": ["The band edges are HSE06's, by our DFT code, 6.9 eV apart. Aligned by the mean electrostatic potential, HSE06's valence-band top lies 1.09 eV below r²SCAN's, and its conduction-band bottom 0.37 eV above r²SCAN's, whose gap is 5.45 eV with the supercell's settings. Unless it is said below, a deep level stays put while those edges move, so its depth changes by that edge's shift.", "The defect's levels aren't settled, since at a charge of 0 a run didn't finish or didn't settle.", "The study goes on without counting those runs of the defect, so none of the numbers below is settled. As the Fermi level rises through the gap, the defect's charge goes from 0 to −1. (0/−1) lies 3.28 eV above the valence-band top and 3.62 eV below the conduction-band bottom: its hole traps itself on a pair of F that were 2.51 Å apart. That comes from the closed shell's own orbital, counted from the band edge, which avoids the self-interaction that spreads such a carrier. This level moves with that edge, so HSE06's shift is no part of its depth. A missing state could only deepen the acceptor level.", "At a charge of −1, it has 7 F at 1.92 to 2.21 Å, where In had 7 F at 2.02 to 2.20 Å. At a charge of 0 the defect has the trapped hole. It is shared by two F, which close from 2.51 to 1.98 Å and hold 53% and 46% of its orbital.", "Formation energy, not settled: 0.60 eV with the Fermi level in mid-gap (0.77 eV at the valence-band top and −2.85 eV at the conduction-band bottom), under the conditions of growth that favour the defect most, with chemical potentials, counted from the elements at 0 K, of −9.33 eV for Mg and −7.95 eV for In, in equilibrium with F₂ gas at 1000 K and 1 bar, solid InF₃ from the Materials Project and solid MgF₂ from the Materials Project. Where the energy is below zero, the defect would form until it had moved the Fermi level. These energies put the crystal 33 meV per atom above its competing phases of other formulas, so it is taken as level with them, which narrows the chemical potentials' range or fixes them.", "At a charge of 0 the defect can capture an electron from the conduction-band bottom, which frees 3.62 eV. Its luminescence isn't settled, since its levels aren't, so these numbers are only for information. The atoms then move, by 4.6 amu^½ Å in mass-weighted distance, and give 2.56 eV to phonons, so the emission peaks at 1.05 eV. Of that relaxation, 0.58 eV is the correction for the cell's size, mostly for the ions' polarisation beyond it. The motion and its forces are only those within the cell. By the forces that set off that motion, the phonons' mean energy is 53 meV, and so the Huang–Rhys factor is 48. That makes the band 0.87 eV wide at half its height in the cold, and 0.99 eV at 300 K. The two states' parabolas cross 0.11 eV up, which is the classical barrier to capture without light. Any error in HSE06's gap passes into these energies."]}, "run_times": {"this_property": ["Our DFT code, r²SCAN single point (11 atoms, 60 k-points): 13 s on 4 vCPUs (Intel Xeon).", "Our DFT code, HSE06 single point (11 atoms, 36 k-points): 15 s on 16 vCPUs (AMD EPYC).", "Our DFT code, r²SCAN single point with band energies (11 atoms, 147 k-points, bands at 4 k-points): 11 s on 4 vCPUs (Intel Xeon).", "Our DFT code, r²SCAN DFPT Γ-point phonons, permittivity and Born charges with their ground state (11 atoms, 60 k-points, further k-points of its own for the field's response): 20 s on 16 vCPUs (AMD EPYC).", "pydefect, finite-size charge corrections, 18 runs: 2 to 4 s each on 4 vCPUs, summing to 48 s.", "Its runs, timed or not, include those on the perfect crystal, and any on an element, but not those behind its hull of competing phases."]}}